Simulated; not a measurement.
{"formula": "Ba2NpSnS6", "space_group": "P2_1/c", "property": "refractive index and optical absorption", "method": {"name": "r²SCAN+rVV10 by independent particles, moved to HSE06's gap, without excitons, local fields, phonons or spin–orbit coupling", "program": "dft", "known_error": "We have no test on magnets, and in our tests on 54 other crystals with direct gaps over 1.2 eV, it missed the refractive index measured below the gap by 3% on average."}, "notes": ["Spin–orbit coupling, which is left out, splits a partly filled f shell, and may change the gap and this spectrum markedly.", "The onsets share the error of HSE06's gap. We have no test on such magnets, and in our tests on four magnetic dioxides of actinides HSE06 missed the measured gap by 0.3 eV on average.", "Coordinates of k are in the reciprocal axes of the conventional cell.", "The remaining notes are on the crystal's structure and ground state.", "A partly filled 5f shell has several states in r²SCAN, and a calculation can end in one that is up to 0.1 eV per atom above the lowest, with another gap and another ranking of the magnetic orders.", "The ground state's moments on neptunium are the spins alone, without the orbital moments that spin–orbit coupling brings. The real moments on neptunium, and their order, may be quite different, or they may vanish.", "r²SCAN puts the filled 5f levels of neptunium too high and the empty ones too low, so the real gap may be much wider than r²SCAN's.", "r²SCAN+rVV10 can choose the wrong magnetic order, or give one to a crystal that really has none."], "caution": "Some of these results are doubtful; see the notes after them.", "values": {"refractive_index_at_long_wavelengths": 2.55, "electronic_permittivity": 6.48, "refractive_index_at_589_nm": 2.97, "refractive_index_at_589_nm_by_polarisation": {"at 47° from a": 2.93, "at 12° from c": 2.94, "along b": 3.02}, "birefringence_at_long_wavelengths": 0.016, "birefringence_at_589_nm": 0.089, "abbe_number": null, "onset_of_direct_absorption_at_1_per_μm_eV": 2.13, "onset_above_band_gap_eV": 0.28, "onset_of_direct_absorption_at_10_per_μm_eV": 2.26, "direct_absorption_at_589_nm_per_μm": 0.68, "efficiency_of_an_ideal_solar_cell_0.5_μm_thick_by_direct_absorption_percent": 17.8}, "structure": {"cell": {"a": 7.101, "b": 7.247, "c": 12.361, "beta": 124.75}, "sites": [["Ba", "4e", 0.2664, 0.0584, 0.7517], ["Np", "2a", 0, 0, 0], ["Sn", "2d", 0.5, 0, 0.5], ["S", "4e", 0.179, 0.0074, 0.2552], ["S", "4e", 0.2485, 0.6992, 0.0394], ["S", "4e", 0.3402, 0.2093, 0.0386]], "relaxed_in": "r²SCAN+rVV10", "starting_structure": "a calculated one from the Alexandria database"}, "ground_state": {"method": "r²SCAN+rVV10", "program": "dft", "energy_above_hull_meV_per_atom": 37, "magnetic_order": "ferromagnetic"}, "notes_on_the_results": {"notes": ["Every transition is moved up by 1.11 eV, which makes the least direct gap 1.96 eV, as in HSE06. The band gap in HSE06 is 1.85 eV, and without phonons nothing is absorbed between the two.", "The transition across r²SCAN+rVV10's least direct gap, at the zone-boundary point k = (0.5, 0, 0), is forbidden or nearly so: its Kane energy 2|p|²/m is under 0.01 eV. The first transition at that point whose mean Kane energy is 1 eV or more lies 2.10 eV higher.", "Some polarisation reaches 1 per μm at 2.09 eV, and at 2.17 eV all of them do, a spread of 0.09 eV. The first polarisation lies along b and the last at 57° from a, 90° apart.", "Up to 9 eV, the mean ε₂, smoothed by 0.1 eV, has 5 peaks, of which the lowest in energy and the most prominent are 2.3 at 2.4 eV, 4.9 at 3.6 eV, 6.1 at 4.7 eV and 8.0 at 6.1 eV.", "Light of 589 nm lies above the direct gap, so the index there is the real part of a complex one, which we haven't tested and which can change fast with the wavelength. The mean index doesn't rise from 656 nm to 486, where it is 2.79 and 2.67, so it has no Abbe number.", "Sunlight (AM1.5G) offers 18.3 mA/cm² above the band gap of 1.85 eV, of which a film 500 nm thick on a mirror, with no reflection at its front, absorbs 12.6 by direct transitions. With only the radiative loss of a perfect absorber with that gap, a film's efficiency would be 17.8%. That is as uncertain as the absorption near the edge.", "The shift exceeds the gap that it corrects, so the strength of the absorption near the edge is uncertain. Where that absorption is strong, the index is uncertain too, even at long wavelengths. In a magnet one shift for all transitions is crude, and those within an ion's own shell, which colour many such crystals, are missing. With Np, spin–orbit coupling could lower the edge by anything from almost nothing to about 1.2 eV, and no value from this spectrum is corrected for that. If p, d or f levels of Np form a band edge, spin–orbit coupling mixes them, which can brighten a weak or forbidden transition, though not one that parity forbids, and can shrink the spread between polarisations. r²SCAN+rVV10 misplaces the f levels of Np, so the transitions from or to them are unreliable."]}, "run_times": {"this_property": ["HSE06 single point with band energies, 2 runs (20 atoms, 18 k-points, spin-polarised): 14 min (bands at 7 k-points) and 55 min (bands at 1 k-point) on 16 vCPUs.", "HSE06 single point with band energies (20 atoms, 18 k-points, bands at 7 k-points, spin-polarised): 11 min on 32 vCPUs (Intel Xeon).", "PBEsol+U single point, 2 runs (20 atoms, 4 k-points, spin-polarised): 12 to 80 s each on 4 vCPUs (AMD EPYC).", "PBEsol+U search for the lowest filling of the orbitals (20 atoms, 4 k-points, spin-polarised, light settings): 1.8 min on 4 vCPUs (AMD EPYC).", "r²SCAN+rVV10 single point with independent-particle optics, with its SCF unconverged (20 atoms, 96 k-points, 138 empty bands, spin-polarised): 3.9 min on 16 vCPUs (AMD EPYC).", "r²SCAN+rVV10 single point with independent-particle optics (20 atoms, 96 k-points, 138 empty bands, k·p interpolation between the k-points, spin-polarised): 12 min on 32 vCPUs (AMD EPYC).", "r²SCAN+rVV10 single point with independent-particle optics (20 atoms, 96 k-points, 1 k-point for the optics, 75 empty bands, spin-polarised): 7.8 min on 16 vCPUs (AMD EPYC).", "Together these used 34 vCPU-hours."]}}